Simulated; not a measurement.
{"material": "Pm-3m Ni₃Si(100) on P2₁/c Pt₅Se₄(001)", "family": "joints between two conductors", "design": {"substrate": "Pt5Se4", "film": "Ni3Si", "fit": 1}, "method": "One abrupt interface between two stoichiometric slabs in vacuum, at 0 K, with the film strained to the substrate. Indices are on the axes of each space group's standard setting. Each crystal was relaxed beforehand in r²SCAN+rVV10 in VASP. The learned potential PET-MAD ranked its faces and endings, and with D3 chose the arrangement, and but for magnetic metals and some other magnets set the film's thinning and inner displacements and each slab's far face, which DFT holds as they are. r²SCAN+rVV10 in our DFT code (PAW, 480 eV, dipole correction) relaxed up to 6 Å on each side of the interface, and the same atoms of each slab alone, for up to three pairs of endings. The values are those of the pair with the highest work of separation less the cost of its two cuts, which is the potential's less what the bare slabs gain in DFT.", "check_against_measurements": {"summary": "The works were compared with published values for 30 pairs. The 6 pairs of solid elements, whose values rest on estimated surface energies, were 0.27 J/m² off (root mean square), but the 24 of a metal on a carbide, nitride or boride, mostly measured as liquid drops and then raised by 28% (the median by which the solid metals' calculated surface energies exceed their liquids' measured surface tensions), were 1.3 J/m² too high on average, and their differences hardly beat predicting none (1.15 against 1.26 J/m²). The work functions of 41 faces, nearly all of elements, were 0.31 eV off, and 0.11 eV too low on average. Works between other compounds, and the distance, are unchecked. About a fifth of the library was added after this comparison: most of its magnets, ordered alloys and semimetals, every crystal of over 24 atoms, and those with Pr, Nd or a noble gas.", "properties": {"work of separation": {"bar": "missed, with an error in a change of 1.18 J/m², against a bar of 0.45 and 1.44 for predicting no change", "least_change_taken_as_resolved": "1.45 J/m²"}, "contact potential": {"bar": "missed, with an error in a change of 0.41 eV, against a bar of 0.30 and 0.82 for predicting no change", "least_change_taken_as_resolved": "0.45 eV"}}}, "warnings": ["Nothing tests how far the two crystals would react in time, or whether this interface could be grown. Other faces, endings or oxygen contents can give very different values."], "substrate": {"formula": "Pt5Se4", "space_group": "P2_1/c", "lattice_lengths_A": [6.603, 4.636, 11.174], "face": "(001)", "cells_in_the_ending": 1, "outer_planes_before_relaxing": "Pt, Se₂ at 0.3 Å, Pt₃ at 1.9 Å", "on_the_relaxed_bare_face": "each element's outermost atom lies at a depth of 0.0 Å for Pt and 0.0 Å for Se", "bare_work_function_eV": 5.36}, "film": {"formula": "Ni3Si", "space_group": "Pm-3m", "lattice_lengths_A": [3.458, 3.458, 3.458], "face": "(100)", "cells_in_the_ending": 1, "outer_planes_before_relaxing": "Ni₂, NiSi at 1.7 Å", "on_the_relaxed_bare_face": "each element's outermost atom lies at a depth of 0.0 Å for Ni and 1.8 Å for Si", "note": "The lattice lengths are the unstrained crystal's, and the bare levels the strained film's.", "bare_work_function_eV": 4.99}, "fit": "8 cells of Ni₃Si(100) on 3 of Pt₅Se₄(001), with [010] along [100], in 91.8 Å² and 209 atoms; the film is strained by +0.6% and −4.5% in the plane and +2.1% along its normal", "values": {"work_of_separation_J_per_m2": 2.56, "shortest_distance_across_A": 2.29, "contact_potential_eV": -0.37}, "standard_errors": {}, "definitions": {"work_of_separation_J_per_m2": "The energy to part the interface into two relaxed slabs, with the film still strained.", "shortest_distance_across_A": "The shortest distance between an atom of the substrate and one of the film.", "contact_potential_eV": "The film's work function less the substrate's, on the bare faces that join."}, "search": ["the learned potential PET-MAD, with D3's dispersion, relaxed 32 placings of 2 pairs of endings, and has a work of separation of 2.75 J/m² for this one", "Pt₅Se₄ ends, before relaxing and in one cell of its face, in Pt, Se₂ at 0.3 Å, Pt₃ at 1.9 Å", "Ni₃Si ends, before relaxing and in one cell of its face, in Ni₂, NiSi at 1.7 Å"], "other_endings": ["in the same DFT with Ni₃Si ending in NiSi, Ni₂ at 1.7 Å, which ranks 0.56 J/m² behind: contact potential −0.64 eV and work of separation 2.07 J/m², with a bare work function of 4.71 eV for Ni₃Si and Ni–Se nearest across (its joined cell's furthest atom, of Ni, moved 0.23 Å)"], "bonding": "shortest distance across 2.29 Å (Ni–Se, the film's atom first); contacts within 1.17 times their covalent radii and 0.7 Å of both atoms' shortest: Ni–Se 13.1 per nm² at 2.29–2.67 Å, Ni–Pt 10.9 per nm² at 2.41–2.79 Å", "structure": {"cell_A": [[0.0, 6.603, 0.0], [-13.909, 0.0, 0.0], [0.0, 0.0, 43.2]], "symbols": "Pt Se Se Pt Pt Pt Se Se Pt Pt Se Se Pt Pt Pt Se Se Pt Pt Se Se Pt Pt Pt Se Se Pt Pt Se Se Pt Pt Pt Se Se Pt Pt Se Se Pt Pt Pt Se Se Pt Pt Se Se Pt Pt Pt Se Se Pt Pt Se Se Pt Pt Pt Se Se Pt Pt Se Se Pt Pt Pt Se Se Pt Pt Se Se Pt Pt Pt Se Se Pt Ni Si Ni Ni Ni Si Ni Ni Ni Si Ni Ni Ni Si Ni Ni Ni Si Ni Ni Ni Si Ni Ni Ni Si Ni Ni Ni Si Ni Ni Ni Si Ni Ni Ni Si Ni Ni Ni Si Ni Ni Ni Si Ni Ni Ni Si Ni Ni Ni Si Ni Ni Ni Si Ni Ni Ni Si Ni Ni Ni Si Ni Ni Ni Si Ni Ni Ni Si Ni Ni Ni Si Ni Ni Ni Si Ni Ni Ni Si Ni Ni Ni Si Ni Ni Ni Si Ni Ni Ni Si Ni Ni Ni Si Ni Ni Ni Si Ni Ni Ni Si Ni Ni Ni Si Ni Ni Ni Si Ni Ni Ni Si Ni Ni Ni Si Ni Ni", "substrate_atoms": 81, "positions_from_the_learned_potential_A": [[-8.51, 4.37, 7.26], [-7.11, 6.33, 7.27], [-5.28, 2.39, 7.36], [-5.47, 5.49, 8.95], [-6.91, 3.25, 8.98], [-8.5, 1.09, 8.91], [-8.66, 4.18, 10.5], [-6.81, 0.22, 10.5], [-5.39, 2.18, 10.82], [-7.71, 5.49, 12.51], [-9.1, 0.87, 12.82], [-6.33, 3.5, 12.89], [-6.18, 6.58, 14.38], [-9.27, 4.4, 14.4], [-7.73, 2.21, 14.43], [-7.58, 5.29, 15.92], [-4.81, 1.32, 15.99], [-6.2, 3.31, 16.3], [-8.52, 0.01, 17.96], [-7.1, 1.96, 18.3], [-5.25, 4.62, 18.34], [-5.41, 1.1, 19.88], [-6.98, 5.53, 19.82], [-8.48, 3.33, 19.83], [-8.63, 6.45, 21.46], [-6.87, 2.42, 21.51], [-5.43, 4.41, 21.59], [-3.87, 4.37, 7.26], [-2.48, 6.33, 7.27], [-0.64, 2.39, 7.36], [-0.83, 5.49, 8.95], [-2.27, 3.25, 8.98], [-3.86, 1.09, 8.91], [-4.02, 4.18, 10.5], [-2.17, 0.22, 10.5], [-0.75, 2.18, 10.82], [-3.07, 5.49, 12.51], [-4.46, 0.87, 12.82], [-1.69, 3.5, 12.89], [-1.54, 6.58, 14.38], [-4.64, 4.4, 14.4], [-3.1, 2.21, 14.43], [-2.94, 5.29, 15.92], [-0.18, 1.32, 15.99], [-1.56, 3.31, 16.3], [-3.89, 0.0, 17.98], [-2.46, 1.95, 18.32], [-0.61, 4.61, 18.33], [-0.74, 1.1, 19.89], [-2.32, 5.53, 19.83], [-3.82, 3.32, 19.86], [-4.02, 6.38, 21.45], [-2.09, 2.52, 21.56], [-0.67, 4.49, 21.58], [-13.15, 4.37, 7.26], [-11.75, 6.33, 7.27], [-9.91, 2.39, 7.36], [-10.1, 5.49, 8.95], [-11.54, 3.25, 8.98], [-13.14, 1.09, 8.91], [-13.3, 4.18, 10.5], [-11.44, 0.22, 10.5], [-10.03, 2.18, 10.82], [-12.35, 5.49, 12.51], [-13.73, 0.87, 12.82], [-10.97, 3.5, 12.89], [-10.81, 6.58, 14.38], [0.0, 4.4, 14.4], [-12.37, 2.21, 14.43], [-12.22, 5.29, 15.92], [-9.45, 1.32, 15.99], [-10.84, 3.31, 16.3], [-13.16, 0.0, 17.97], [-11.74, 1.96, 18.29], [-9.88, 4.62, 18.31], [-10.04, 1.11, 19.86], [-11.56, 5.52, 19.81], [-13.07, 3.32, 19.83], [-13.14, 6.47, 21.43], [-11.42, 2.48, 21.57], [-9.99, 4.45, 21.65], [-8.28, 2.77, 35.94], [-10.02, 1.12, 35.79], [-8.28, 1.12, 34.15], [-10.02, 2.77, 34.13], [-8.28, 2.77, 32.37], [-10.02, 1.12, 32.36], [-8.28, 1.12, 30.62], [-10.02, 2.77, 30.62], [-8.28, 2.77, 28.85], [-10.02, 1.12, 28.85], [-8.33, 1.12, 27.11], [-10.03, 2.82, 27.06], [-8.27, 2.67, 25.27], [-10.03, 1.12, 25.38], [-7.92, 1.14, 23.28], [-10.03, 2.5, 23.58], [-4.8, 2.77, 35.94], [-6.54, 1.12, 35.79], [-4.8, 1.12, 34.15], [-6.54, 2.77, 34.13], [-4.81, 2.77, 32.37], [-6.54, 1.12, 32.36], [-4.81, 1.12, 30.62], [-6.54, 2.77, 30.62], [-4.81, 2.77, 28.85], [-6.54, 1.12, 28.85], [-4.79, 1.12, 27.14], [-6.55, 2.72, 27.08], [-4.77, 2.69, 25.34], [-6.53, 1.12, 25.23], [-5.11, 1.09, 23.39], [-6.45, 3.08, 23.67], [-1.33, 2.77, 35.94], [-3.06, 1.12, 35.79], [-1.33, 1.12, 34.15], [-3.07, 2.77, 34.13], [-1.33, 2.77, 32.37], [-3.07, 1.12, 32.36], [-1.33, 1.12, 30.62], [-3.07, 2.77, 30.62], [-1.33, 2.77, 28.85], [-3.07, 1.12, 28.85], [-1.35, 1.12, 27.13], [-3.06, 2.79, 27.13], [-1.33, 2.7, 25.32], [-3.06, 1.12, 25.45], [-1.05, 1.16, 23.4], [-3.13, 2.43, 23.59], [-11.76, 2.77, 35.94], [-13.5, 1.12, 35.79], [-11.76, 1.12, 34.15], [-13.5, 2.77, 34.13], [-11.76, 2.77, 32.37], [-13.5, 1.12, 32.36], [-11.76, 1.12, 30.62], [-13.5, 2.77, 30.62], [-11.76, 2.77, 28.85], [-13.5, 1.12, 28.85], [-11.72, 1.12, 27.1], [-13.49, 2.72, 27.09], [-11.81, 2.68, 25.27], [-13.52, 1.12, 25.22], [-12.13, 1.1, 23.29], [-13.55, 3.14, 23.56], [-8.28, 6.07, 35.94], [-10.02, 4.42, 35.79], [-8.28, 4.42, 34.15], [-10.02, 6.07, 34.13], [-8.28, 6.07, 32.37], [-10.02, 4.42, 32.36], [-8.28, 4.42, 30.62], [-10.02, 6.07, 30.62], [-8.28, 6.07, 28.85], [-10.02, 4.42, 28.85], [-8.26, 4.42, 27.04], [-10.02, 6.02, 27.07], [-8.25, 6.17, 25.27], [-10.03, 4.42, 25.31], [-8.48, 4.39, 23.65], [-10.0, 6.35, 23.57], [-4.8, 6.07, 35.94], [-6.54, 4.42, 35.79], [-4.8, 4.42, 34.15], [-6.54, 6.07, 34.13], [-4.81, 6.07, 32.37], [-6.54, 4.42, 32.36], [-4.81, 4.42, 30.62], [-6.54, 6.07, 30.62], [-4.81, 6.07, 28.85], [-6.54, 4.42, 28.85], [-4.84, 4.42, 27.08], [-6.55, 6.12, 27.09], [-4.8, 6.16, 25.33], [-6.54, 4.44, 25.44], [-4.41, 4.43, 23.77], [-6.49, 5.72, 23.59], [-1.33, 6.07, 35.94], [-3.06, 4.42, 35.79], [-1.33, 4.42, 34.15], [-3.07, 6.07, 34.13], [-1.33, 6.07, 32.37], [-3.07, 4.42, 32.36], [-1.33, 4.42, 30.62], [-3.07, 6.07, 30.62], [-1.33, 6.07, 28.85], [-3.07, 4.42, 28.85], [-1.29, 4.42, 27.08], [-3.07, 6.06, 27.14], [-1.37, 6.15, 25.32], [-3.06, 4.42, 25.52], [-1.74, 4.42, 23.75], [-3.04, 6.43, 23.56], [-11.76, 6.07, 35.94], [-13.5, 4.42, 35.79], [-11.76, 4.42, 34.15], [-13.5, 6.07, 34.13], [-11.76, 6.07, 32.37], [-13.5, 4.42, 32.36], [-11.76, 4.42, 30.62], [-13.5, 6.07, 30.62], [-11.76, 6.07, 28.85], [-13.5, 4.42, 28.85], [-11.8, 4.42, 27.04], [-13.5, 6.12, 27.07], [-11.77, 6.16, 25.26], [-13.5, 4.41, 25.42], [-11.56, 4.46, 23.63], [-13.6, 5.78, 23.64]], "relaxed_positions_A": [[-8.51, 4.37, 7.26], [-7.11, 6.33, 7.27], [-5.28, 2.39, 7.36], [-5.47, 5.49, 8.95], [-6.91, 3.25, 8.98], [-8.5, 1.09, 8.91], [-8.66, 4.18, 10.5], [-6.81, 0.22, 10.5], [-5.39, 2.18, 10.82], [-7.71, 5.49, 12.51], [-9.1, 0.87, 12.82], [-6.33, 3.5, 12.89], [-6.18, 6.58, 14.38], [-9.27, 4.4, 14.4], [-7.73, 2.21, 14.43], [-7.58, 5.29, 15.92], [-4.81, 1.32, 15.99], [-6.2, 3.31, 16.3], [-8.52, 0.02, 17.96], [-7.11, 1.98, 18.3], [-5.26, 4.63, 18.34], [-5.41, 1.11, 19.87], [-6.97, 5.54, 19.83], [-8.49, 3.34, 19.85], [-8.64, 6.45, 21.44], [-6.87, 2.4, 21.51], [-5.44, 4.38, 21.61], [-3.87, 4.37, 7.26], [-2.48, 6.33, 7.27], [-0.64, 2.39, 7.36], [-0.83, 5.49, 8.95], [-2.27, 3.25, 8.98], [-3.86, 1.09, 8.91], [-4.02, 4.18, 10.5], [-2.17, 0.22, 10.5], [-0.75, 2.18, 10.82], [-3.07, 5.49, 12.51], [-4.46, 0.87, 12.82], [-1.69, 3.5, 12.89], [-1.54, 6.58, 14.38], [-4.64, 4.4, 14.4], [-3.1, 2.21, 14.43], [-2.94, 5.29, 15.92], [-0.18, 1.32, 15.99], [-1.56, 3.31, 16.3], [-3.89, 0.02, 17.97], [-2.47, 1.96, 18.32], [-0.61, 4.62, 18.33], [-0.74, 1.1, 19.87], [-2.32, 5.53, 19.81], [-3.82, 3.33, 19.86], [-4.01, 6.35, 21.42], [-2.06, 2.54, 21.58], [-0.66, 4.52, 21.61], [-13.15, 4.37, 7.26], [-11.75, 6.33, 7.27], [-9.91, 2.39, 7.36], [-10.1, 5.49, 8.95], [-11.54, 3.25, 8.98], [-13.14, 1.09, 8.91], [-13.3, 4.18, 10.5], [-11.44, 0.22, 10.5], [-10.03, 2.18, 10.82], [-12.35, 5.49, 12.51], [-13.73, 0.87, 12.82], [-10.97, 3.5, 12.89], [-10.81, 6.58, 14.38], [0.0, 4.4, 14.4], [-12.37, 2.21, 14.43], [-12.22, 5.29, 15.92], [-9.45, 1.32, 15.99], [-10.84, 3.31, 16.3], [-13.15, 0.01, 17.96], [-11.75, 1.98, 18.3], [-9.88, 4.62, 18.31], [-10.04, 1.11, 19.85], [-11.55, 5.52, 19.82], [-13.08, 3.33, 19.84], [-13.14, 6.49, 21.41], [-11.4, 2.47, 21.58], [-9.99, 4.46, 21.7], [-8.29, 2.75, 36.0], [-10.03, 1.1, 35.85], [-8.29, 1.1, 34.21], [-10.03, 2.75, 34.19], [-8.29, 2.75, 32.43], [-10.03, 1.1, 32.43], [-8.29, 1.1, 30.68], [-10.03, 2.75, 30.68], [-8.29, 2.75, 28.91], [-10.03, 1.1, 28.91], [-8.34, 1.1, 27.16], [-10.03, 2.81, 27.11], [-8.28, 2.65, 25.32], [-10.03, 1.1, 25.45], [-7.86, 1.1, 23.3], [-10.03, 2.42, 23.6], [-4.81, 2.75, 36.0], [-6.55, 1.1, 35.85], [-4.81, 1.1, 34.21], [-6.55, 2.75, 34.19], [-4.81, 2.75, 32.43], [-6.55, 1.1, 32.43], [-4.81, 1.1, 30.68], [-6.55, 2.75, 30.68], [-4.81, 2.75, 28.91], [-6.55, 1.1, 28.91], [-4.79, 1.1, 27.17], [-6.56, 2.69, 27.13], [-4.76, 2.69, 25.37], [-6.53, 1.11, 25.29], [-5.17, 1.03, 23.46], [-6.45, 3.1, 23.69], [-1.33, 2.75, 36.0], [-3.07, 1.1, 35.85], [-1.34, 1.1, 34.21], [-3.07, 2.75, 34.19], [-1.34, 2.75, 32.43], [-3.07, 1.1, 32.43], [-1.34, 1.1, 30.68], [-3.08, 2.75, 30.68], [-1.34, 2.75, 28.91], [-3.08, 1.1, 28.91], [-1.36, 1.1, 27.16], [-3.07, 2.78, 27.18], [-1.34, 2.7, 25.34], [-3.08, 1.1, 25.48], [-1.01, 1.18, 23.44], [-3.16, 2.36, 23.58], [-11.77, 2.75, 36.0], [-13.5, 1.1, 35.85], [-11.77, 1.1, 34.21], [-13.51, 2.75, 34.19], [-11.77, 2.75, 32.43], [-13.51, 1.1, 32.43], [-11.77, 1.1, 30.68], [-13.51, 2.75, 30.68], [-11.77, 2.75, 28.91], [-13.51, 1.1, 28.91], [-11.72, 1.1, 27.15], [-13.5, 2.69, 27.13], [-11.82, 2.65, 25.29], [-13.53, 1.09, 25.28], [-12.19, 1.1, 23.31], [-13.55, 3.18, 23.58], [-8.29, 6.05, 36.0], [-10.03, 4.4, 35.85], [-8.29, 4.4, 34.21], [-10.03, 6.05, 34.19], [-8.29, 6.05, 32.43], [-10.03, 4.4, 32.43], [-8.29, 4.4, 30.68], [-10.03, 6.05, 30.68], [-8.29, 6.05, 28.91], [-10.03, 4.4, 28.91], [-8.26, 4.4, 27.09], [-10.03, 6.0, 27.12], [-8.25, 6.15, 25.29], [-10.03, 4.4, 25.39], [-8.54, 4.36, 23.7], [-10.01, 6.4, 23.58], [-4.81, 6.05, 36.0], [-6.55, 4.4, 35.85], [-4.81, 4.4, 34.21], [-6.55, 6.05, 34.19], [-4.81, 6.05, 32.43], [-6.55, 4.4, 32.43], [-4.81, 4.4, 30.68], [-6.55, 6.05, 30.68], [-4.81, 6.05, 28.91], [-6.55, 4.4, 28.91], [-4.86, 4.4, 27.13], [-6.56, 6.11, 27.13], [-4.8, 6.11, 25.35], [-6.56, 4.41, 25.5], [-4.34, 4.43, 23.76], [-6.5, 5.63, 23.62], [-1.33, 6.05, 36.0], [-3.07, 4.4, 35.85], [-1.34, 4.4, 34.21], [-3.07, 6.05, 34.19], [-1.34, 6.05, 32.43], [-3.07, 4.4, 32.43], [-1.34, 4.4, 30.68], [-3.08, 6.05, 30.68], [-1.34, 6.05, 28.91], [-3.08, 4.4, 28.91], [-1.28, 4.41, 27.12], [-3.08, 6.03, 27.18], [-1.4, 6.12, 25.34], [-3.07, 4.4, 25.57], [-1.82, 4.39, 23.74], [-3.02, 6.47, 23.52], [-11.77, 6.05, 36.0], [-13.5, 4.4, 35.85], [-11.77, 4.4, 34.21], [-13.51, 6.05, 34.19], [-11.77, 6.05, 32.43], [-13.51, 4.4, 32.43], [-11.77, 4.4, 30.68], [-13.51, 6.05, 30.68], [-11.77, 6.05, 28.91], [-13.51, 4.4, 28.91], [-11.81, 4.4, 27.09], [-13.5, 6.11, 27.11], [-11.77, 6.15, 25.3], [-13.5, 4.4, 25.47], [-11.51, 4.46, 23.68], [-13.59, 5.74, 23.68]], "largest_force_eV_per_A": 0.02}, "run_times": ["structure search with the learned potential PET-MAD and D3 (209 atoms): 601 s on 16 vCPUs (AMD EPYC).", "r²SCAN+rVV10 relaxation of a slab in our DFT code, 5 runs (81 to 209 atoms): 91 to 1,540 s each on 16 vCPUs (AMD EPYC, Intel Xeon).", "r²SCAN+rVV10 single point of a slab in our DFT code, 5 runs (81 to 209 atoms): 82 to 816 s each on 16 vCPUs (AMD EPYC)."]}